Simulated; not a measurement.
{"formula": "CsTi2Cl7", "space_group": "P2_1/m", "property": "surface energy and band edges", "of": {"face": "(1 0 -1)", "termination": "Cl, with 2 Cl at 0.37 Å beneath it as cut"}, "method": {"name": "r²SCAN+U+rVV10 (U = 1.4 eV on Ti) on a slab, with HSE06 for the band edges that are marked so", "program": "dft", "known_error": "Magnets with a gap are untested, and on ten faces of other crystals ionisation energies were on average 0.8 eV too low in r²SCAN and 0.4 eV off in HSE06, and up to 1.7 and 1.1 too low. No slab in those tests had a U."}, "notes": ["The slab was started in the crystal's magnetic order, and no other was tried at the face.", "The band edges are the crystal's own, and leave out the face's states in the gap.", "The moments are sizes, for each element's outermost atoms, however deep those lie. Each is within a sphere whose radius is about 0.4 of its atom's shortest bond, so a change in that bond at the face changes the value by that alone.", "The cut breaks 9.0 Cs–Cl (3.61 to 3.71 Å) bonds per nm², for the two new faces together.", "In the slab's middle, the orbitals that have a U started from the crystal's own filling. Near its faces they went on from a thinner slab's, which had started from that too. The free atoms were slightly shaken. The outer ions' other fillings weren't searched, and one may lie lower.", "The slab is bare and stoichiometric. A learned potential (PET-OMat) chose its cut and starting positions, from which r²SCAN+U+rVV10 relaxed it, with its middle held. A reconstruction may have been missed.", "The remaining notes are on the crystal's structure and ground state.", "In our tests on five chlorides and bromides, the gap in r²SCAN with a U was up to 1.5 eV too narrow.", "r²SCAN+U+rVV10 can choose the wrong magnetic order, or give one to a crystal that really has none.", "A U can give moments to a compound with one d electron that really has none, as it does the metal SrVO₃, and VO₂, whose ions really pair."], "caution": "Some of these results are doubtful; see the notes after them.", "structure": {"cell": {"a": 6.27, "b": 11.711, "c": 7.209, "beta": 90.96}, "sites": [["Cs", "2e", 0.0585, 0.25, 0.3627], ["Ti", "4f", 0.4054, 0.1102, 0.8546], ["Cl", "2e", 0.1062, 0.25, 0.8644], ["Cl", "2e", 0.5621, 0.25, 0.6363], ["Cl", "2e", 0.5544, 0.25, 0.0891], ["Cl", "4f", 0.2503, 0.004, 0.6264], ["Cl", "4f", 0.2647, 0.5006, 0.1132]], "relaxed_in": "r²SCAN+U+rVV10 (U = 1.4 eV on Ti)", "starting_structure": "a calculated one from the Materials Project", "slab": {"atoms": 100, "thickness_A": 23.8, "surface_cell": {"a": 9.47, "b": 11.71, "gamma": 90.0}}}, "values": {"surface_energy_J_per_m2": 0.15, "ionisation_energy_eV": 6.26, "electron_affinity_eV": 4.35, "ionisation_energy_hse06_eV": 6.71, "electron_affinity_hse06_eV": 3.9, "gap_at_face_eV": 1.79, "filled_surface_states_above_valence_top_eV": 0.11, "tensile_surface_stress_averaged_over_directions_N_per_m": 0.1, "outer_atoms_move_out_from_slab_middle_A": {"Cl": 0.02}, "moment_within_spheres_of_topmost_atoms_μB": {"Ti": 0.79}, "their_moment_within_spheres_in_the_crystal_μB": {"Ti": 0.79}}, "ground_state": {"method": "r²SCAN+U+rVV10", "program": "dft", "energy_above_hull_meV_per_atom": 7, "magnetic_order": "antiferromagnetic"}, "notes_on_the_results": {"notes": ["In HSE06 the crystal and the slab may have their open shells in different states, so its band edges are less sure.", "The remaining notes are on the crystal's structure and ground state.", "The crystal lies 7 meV per atom above another structure of this formula, a measured one (COD 1540763) in space group P2/c."]}, "run_times": {"this_property": ["The learned potential PET-OMat, first guess at the structure, which DFT may not use (20 atoms): 15 s on 4 vCPUs (AMD EPYC).", "The learned potential PET-OMat, screening and relaxations of candidate slabs, 4 runs: from 53 s (at most 96 atoms, 1 face) to 3.5 min (at most 96 atoms, 12 faces) on 16 vCPUs, summing to 8.6 min.", "r²SCAN+U+rVV10 relaxation in a fixed cell, 11 runs (spin-polarised): from 33 s (20 atoms, 24 k-points, 5 steps) to 7.0 min (100 atoms, 4 k-points, cell with vacuum, 6 steps) on 16 vCPUs, summing to 28 min.", "r²SCAN+U+rVV10 single point, 15 runs (spin-polarised): from 12 s (20 atoms, 24 k-points) to 4.5 min (100 atoms, 6 k-points, cell with vacuum) on 16 vCPUs, summing to 19 min.", "r²SCAN+U+rVV10 single point with band energies, 5 runs (spin-polarised): from 28 s (20 atoms, 18 k-points, bands at 1 k-point) to 19 min (100 atoms, 6 k-points, bands at 14 k-points, cell with vacuum) on 16 vCPUs, summing to 30 min.", "HSE06 single point with band energies (20 atoms, 18 k-points, bands at 5 k-points, spin-polarised): 66 s on 32 vCPUs (Intel Xeon).", "HSE06 single point (60 atoms, 4 k-points, spin-polarised, cell with vacuum): 2.3 h on 32 vCPUs (Intel Xeon).", "HSE06 single point, 3 runs (40 atoms, 4 k-points, spin-polarised, cell with vacuum): 60 to 85 min each on 16 vCPUs (Intel Xeon), summing to 3.8 h.", "Together these used 157 vCPU-hours.", "These runs were for 4 cuts of its faces together."]}}